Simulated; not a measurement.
{"formula": "Ba3MnFe2O8", "space_group": "P-3m1", "property": "magnetocrystalline anisotropy and orbital moments", "method": {"name": "r²SCAN with spin–orbit coupling, in the projected form, by second variation", "program": "dft", "known_error": "On insulators with first-row d³ or high-spin d⁵ ions in our tests, it missed the measured anisotropy by up to 0.35 meV per magnetic atom. On eight of those in the DFT code, second variation missed by up to 0.13 meV, which was half of that crystal's measured value, and gave the wrong sign for one with a tiny anisotropy. r²SCAN has no unique form for spins that can tilt. On 60 random magnets with small cells, in the DFT code but with older PAW data and coarser k-meshes, the spin–orbit part in its multicollinear form, which we trust less, differed from the projected form's by a median of 21%, and had the other sign for 6. In the projected form, second variation came within 10% of self-consistent runs for 56 of the 58 of those that had both."}, "notes": ["The anisotropy is for 0 K, and includes the dipolar energy. We haven't tested the orbital moments against measurements.", "An element's sites are numbered as they come in the structure.", "The remaining notes are on the crystal's structure and ground state.", "In our tests on oxides, the gap in r²SCAN with a U missed measured ones by 0.5 eV on average, and was about as often too wide as too narrow.", "r²SCAN+U can choose the wrong magnetic order, or give one to a crystal that really has none."], "caution": "Some of these results are doubtful; see the notes after them.", "values": {"anisotropy_constant_MJ_per_m3": -0.28, "anisotropy_energy_meV_per_magnetic_atom": -0.12, "easy_plane_at_right_angles_to": "c", "direction_is_clear_of_the_known_error": false, "orbital_moments_μB": {"spins along c": {"Mn": -0.014, "Fe": 0.014, "O1": -0.001, "O2": 0.003}, "spins along a": {"Mn": -0.014, "Fe": 0.014, "O1": 0.003, "O2": 0.002}}}, "structure": {"cell": {"a": 5.696, "c": 7.387}, "sites": [["Ba", "1a", 0, 0, 0], ["Ba", "2d", "1/3", "2/3", 0.341], ["Mn", "1b", 0, 0, 0.5], ["Fe", "2d", "1/3", "2/3", 0.7667], ["O", "2d", "1/3", "2/3", 0.0065], ["O", "6i", 0.1588, 0.8412, 0.6602]], "relaxed_in": "r²SCAN+U (U = 1.7 eV on Mn and 2.5 eV on Fe)", "starting_structure": "a calculated one from the Alexandria database"}, "ground_state": {"method": "r²SCAN+U", "program": "dft", "energy_above_hull_meV_per_atom": 81, "magnetic_order": "antiferromagnetic"}, "notes_on_the_results": {"notes": ["In the calculated order, spins are parallel out to 3.83 Å, and opposed in all of the Fe–Fe pairs at 4.76 Å and in none at 5.13 Å. The real crystal's pattern can be another.", "Spin–orbit coupling is added to the collinear state by second variation. In r²SCAN the spin moments within atomic spheres are Mn ±2.97, Fe ±3.40, O1 ±0.26, O2 ±0.17 μB. This calculation leaves out the U, so its moments and gap differ from the ground state's. The magnetic atoms are taken to be those of Mn and Fe. Without spin–orbit coupling, and on a rough k-mesh, the gap is about 1.4 eV.", "The spins come out lying in the plane at right angles to c. Along c they cost 0.119 meV per magnetic atom more, so K = −0.275 MJ/m³. In our tests on insulators semilocal functionals have missed by as much as this K, so which direction is easiest is in some doubt.", "In meV per magnetic atom, the energy along a less that along c is made of −0.058 from spin–orbit coupling in second variation and −0.061 from the dipolar fields between the atoms (without a sample's shape). Half the change in each element's spin–orbit energy is Ba +0.030, Mn −0.022, Fe −0.047, O −0.017. That splits what two elements cause together equally between them, and would add up to the first part if second order were exact.", "Orbital moments are means over a site's atoms, projected on orthogonalised (Löwdin) atomic orbitals, in second variation, and positive where parallel to the atom's spin.", "The dipolar part is summed over the spin density of the run without spin–orbit coupling. It leaves out each atom's field on itself, taking an atom to be all the points that lie nearest to it. With touching spheres as the atoms, it would be −0.073 meV per magnetic atom, in place of −0.061.", "In its projected form, r²SCAN sees the spin density only along the direction that is being tested, so a tilt of the spins away from that direction has no exchange field.", "The finest k-mesh has 288 points, with a smearing of 0.05 eV. The directions are compared by their free energies at that smearing. The PAW data and the cutoff, of 594 eV, are the defaults of the DFT code."]}, "run_times": {"this_property": ["r²SCAN single point (28 atoms, 36 k-points, spin-polarised): 12 s on 8 vCPUs (Intel Xeon).", "NumPy and SciPy, dipolar sum over the spin density: 13 s on 8 vCPUs (Intel Xeon).", "r²SCAN single point with force-theorem magnetic anisotropy, continued from the converged state, 2 runs (28 atoms, 36 k-points, spin-polarised): 52 s and 2.3 min (288-point k-mesh for the non-self-consistent bands) on 8 vCPUs (Intel Xeon).", "Together these used 29 vCPU-minutes."]}}